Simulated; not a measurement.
{"step": "SiHCl3* → SiCl3* + H*", "covered_by": "Cl*, 12 in the cell, or 7.6 a nm²", "face": "MnP-type RhSi(011)", "about": "Part of a network of reactions for the thermal atomic layer deposition of RhSi on itself. The slab was cut from the crystal at rev-vdW-DF2's lattice (a = 5.570, b = 3.107, c = 6.393 Å), and is 7.0 Å thick, with its lowest 50% of atoms held and Si outermost. In rev-vdW-DF2 it had the lowest surface energy of 38 endings of 9 low-index faces that aren't polar, each in its smallest cell, at chemical potentials midway between those of the film's equilibria with its two neighbouring solids. In rev-vdW-DF2's tests of this slab with Cl, CO and an adatom, a finer k-mesh than the energies' moved an energy of adsorption by up to 0.02 eV (1.2%), and more held layers by 0.05 eV (3.8%), where the percentages are of those energies' mean size. The film is taken to be this form of the crystal, though it may grow in another, or be amorphous.", "method": "Plane-wave PAW DFT in our DFT code. rev-vdW-DF2 made the structures and vibrations, from starts that learned potentials proposed, and r²SCAN+rVV10, optB88-vdW and RPBE are single points on those structures. optB88-vdW is close kin to rev-vdW-DF2, so their agreement shows little. RPBE has no dispersion, so it binds large fragments too weakly, to the slab and to each other. A star marks what is adsorbed. Energies are electronic, with no zero-point energy unless they say so. PET-MAD ran with D3 dispersion. The slab is Rh48Si48, with its lowest 48 atoms held, in a cell of 1.58 nm² by 25 Å, with a dipole correction. Its k-mesh is 2×2 shifted for structures and 2×2 shifted for energies, which are extrapolated from a Gaussian smearing of 0.2 eV. Each energy had a search for lower electronic states. rev-vdW-DF2's also tested for a magnet, and the other methods have spin only where it found one. In a bond or a structure the slab's atoms are marked (s) and the layer's (l), and z is from the slab's highest atom under the layer alone. Atoms count as bonded within 1.22 times the sum of their covalent radii plus 0.1 Å, and hollows of different stacking aren't told apart. Wavenumbers are with the slab held still, so by the reduced mass the stretch of a bond to one of its atoms is too low, by up to about half where that atom is much the lighter. The layer is held still too, so the stretch of a heavy atom's bond to one of its light atoms can be several times too low. The layer's copies are spectators, and whatever the equation names is added to them. Every structure has that same count, which stay whole on the slab but are arranged anew, and its energy is taken against the layer alone, as its own search arranged it, which needn't be the lowest way. What is added can squeeze the spectators into the rest of a small cell, which can cost more than on a wide face at this coverage. Only a metal atom that is added, bare or in a complex, may bond to spectators, and not if one of its ligands is their like. Any other bond to one counts as another species, and so as another step. Whether such a layer would form, or last at a process's temperature, isn't tested here. Each reactant and product is at its lowest found, in a cell of its own with the whole layer. But SiHCl3* was sought by landing the free molecule, so a lower form may lie behind a barrier. A path may pass through such a form, and the values still count from the given one.", "the_layer_alone_in_rev-vdW-DF2": {"copies_by_their_bonds": {"Cl to 1 Si": 8, "Cl to 2 Rh": 4}}, "search": "The learned potential PET-MAD began 18 scans and 40 guesses with the bonds half made, tried tops in 64 further arrangements of the spectators, and refined the lowest. DFT tried 3 of its lowest paths, and a lower one may exist. Moves between sites, of the spectators too, are taken to be faster than the step.", "known_errors": ["Against 15 barriers of small molecules on Ru, Rh, Ir and NiAl, derived from measurements (three are those of functionals that match molecular beams, one of them RPBE), the mean absolute error was 0.41 eV (46% of the mean size) in rev-vdW-DF2, 0.50 (55%) in r²SCAN+rVV10, 0.35 (39%) in optB88-vdW and 0.16 (18%) in RPBE. On average rev-vdW-DF2 put the 7 from the gas 0.56 eV (77%) too low, the 5 splittings on the surface 0.29 eV (31%) too low and the 3 recombinations 0.28 eV (22%) too high. In rev-vdW-DF2, 29 differences between them of over 0.2 eV (0.87 on average) were 58% off, and 86% had the right sign. So rev-vdW-DF2 missed our pass mark (0.2 eV and 25%, with differences under 50% off and 85% right in sign). RPBE met it. Trends between faces are barely tested. No measured case had a halogen, a precursor or a large ligand, or was on Mo or a silicide.", "That check is of clean faces. Among spectators only two values were checked, water's binding among O on Ru and CO's barrier to burning among O on Rh (with 0.44 of a layer, against the measured 0.5), and the mean absolute error was 0.18 eV (20% of the mean size) in rev-vdW-DF2, 0.33 (37%) in r²SCAN+rVV10, 0.18 (21%) in optB88-vdW and 0.27 (30%) in RPBE. These are too few for a pass.", "A lower arrangement may exist. A fragment that is no step's reactant has seldom had such a start.", "Of 161 random states and tops on covered faces, a search twice as long from another seed found one lower by over 0.1 eV for 29 (18%), by 1.12 eV at most, and only a higher one for 25. It found one for 1 of the 2 that had none.", "In 14 random cases with no spin in the narrower cells, VASP's r²SCAN+rVV10 gave the saddles' heights over their two ends within 0.008 eV of this program's on average (1.0% of their mean size), and 0.04 eV at worst."], "outcome": "The top is a saddle that was converged on DFT's forces, with a negative curvature along its mode. DFT relaxations from its two sides gave the structures before and after it. Those could stop at 0.05 eV/Å, so either may be a shelf and no true minimum.", "top_above_the_reactants_eV": {"covered": {"rev-vdW-DF2": 0.97, "r²SCAN+rVV10": 0.96, "optB88-vdW": 1.18, "RPBE": 2.61, "range": "1.65 eV, 115% of their mean size (0.22 eV without RPBE)"}, "clean": {"rev-vdW-DF2": 0.04, "r²SCAN+rVV10": 0.04, "optB88-vdW": 0.08, "RPBE": 0.14}}, "top_above_the_free_molecule_eV": {"covered": {"rev-vdW-DF2": 0.65, "r²SCAN+rVV10": 0.62, "optB88-vdW": 0.72, "RPBE": 2.78, "range": "2.16 eV, 181% of their mean size (0.10 eV without RPBE)", "signs": "agree"}, "clean": {"rev-vdW-DF2": -0.46, "r²SCAN+rVV10": -0.51, "optB88-vdW": -0.5, "RPBE": 0.37}}, "rise_of_the_top_from_the_clean_face_eV": {"rev-vdW-DF2": 1.1, "r²SCAN+rVV10": 1.13, "optB88-vdW": 1.22, "RPBE": 2.41, "range": "1.31 eV, 89% of their mean size (0.12 eV without RPBE)", "signs": "agree"}, "rates": {"about": "By transition-state theory, at kT/h over the highest in free energy of the top and the two sides, with no tunnelling, diffusion or count of equivalent paths. Where two fragments meet, a constant is per site, and is to be multiplied by both coverages. The adsorbate's atoms vibrate harmonically on a rigid slab, with imaginary modes and those under 50 cm⁻¹ raised to that, which understates the entropy of what is loosely bound. They leave out the layer's own vibrations and the entropy of its arrangements. The products apart have no energy here, so no rise to them is counted.", "°C": [200, 300, 400], "forward": {"rev-vdW-DF2_zero_point_change_to_the_top_eV": -0.04, "rev-vdW-DF2_prefactor_over_the_top_at_300_°C_per_s": "1.2e+11", "log10_rate_constant_per_s": {"rev-vdW-DF2": [1.2, 2.9, 4.1], "r²SCAN+rVV10": [1.3, 3.0, 4.2], "optB88-vdW": [-1.0, 1.1, 2.6], "RPBE": [-16.2, -11.5, -8.1], "range": [17.5, 14.5, 12.3], "range_without_RPBE": [2.3, 1.9, 1.6]}}, "from_the_gas": {"about": "Of an ideal gas that is trapped at every collision, and then either leaves or takes this step, on 15 sites a nm². It assumes a free way to where the path begins, which may be a ready hole in the layer, so the real chance may be orders of magnitude lower.", "collisions_per_site_and_s_at_10_Pa": [6900.0, 6300.0, 5800.0], "log10_chance_per_collision_if_the_way_in_is_free": {"rev-vdW-DF2": [-11.9, -10.6, -9.6], "r²SCAN+rVV10": [-11.6, -10.3, -9.4], "optB88-vdW": [-12.7, -11.2, -10.2], "RPBE": [-34.7, -29.4, -25.6], "range": [23.1, 19.1, 16.2], "range_without_RPBE": [1.1, 0.9, 0.8]}}}, "in_rev-vdW-DF2": {"apart": {"SiHCl3*": "it lies clear of the slab"}, "along_the_path": {"before": {"eV_against_the_top_on_the_structures_mesh": -0.29, "parting_Si2–H3_Å": 1.48, "bonded": "no bond to the slab"}, "top": {"eV_against_the_top_on_the_structures_mesh": 0.0, "parting_Si2–H3_Å": 1.61, "bonded": "Si to 1 Rh; H to 1 Rh; Cl to 1 Si"}, "after": {"eV_against_the_top_on_the_structures_mesh": -0.47, "parting_Si2–H3_Å": 2.38, "bonded": "Si to 1 Rh and 1 Si; H to 2 Rh; Cl to 1 Si"}}, "at_the_top": {"bonds_to_the_slab_Å": {"Si2–Rh(s)": [2.79], "H3–Rh(s)": [1.77], "Cl5–Si(s)": [2.47]}, "own_bonds_Å": {"Cl1–Si2": 2.06, "Si2–H3": 1.61, "Si2–Cl4": 2.04, "Si2–Cl5": 2.14}, "bader_charge_e": 0.02, "bader_charges_e": {"Cl1": -0.69, "Si2": 2.54, "H3": -0.46, "Cl4": -0.69, "Cl5": -0.68}, "work_function_eV": {"the_layer_alone": 6.03, "with_it": 5.75}, "wavenumbers_cm-1": "95i 58 70 95 126 136 177 184 215 381 459 486 554 1201 1392", "to_the_nearest_spectators_Å": ["Cl5–Cl(l) 3.15", "Cl1–Cl(l) 3.19", "Cl1–Cl(l) 3.24"], "structure_Å": "Cl1 0.00 0.00 1.92; Si2 0.33 2.03 1.94; H3 1.39 2.53 0.84; Cl4 1.29 2.45 3.69; Cl5 -1.64 2.80 2.27; Rh(s) 0.57 3.11 -0.62; Si(s) -1.75 2.82 -0.20; Cl(l) -2.74 5.53 1.14; Cl(l) 3.18 -0.15 2.03; Cl(l) -3.20 -0.49 2.05"}}, "notes": ["SiHCl3* is bound differently on the clean face (H to 1 Rh), so the two faces' values are of unlike states.", "In RPBE the reactant lies above the free molecule at this structure, so barriers and rates from that state mean little there."], "run_times": ["a search for a fragment's layers with the learned potential PET-MAD (116 atoms): 2,883 s on 16 vCPUs (AMD EPYC).", "anneals by molecular dynamics, and relaxations with a learned potential, and not DFT (108 atoms): 26 s on one shared H100.", "relaxations with a learned potential, and not DFT (108 atoms): 1 s on one shared H100.", "rev-vdW-DF2 relaxation of a slab in our DFT code, 5 runs (108 atoms): 94 to 260 s each on 16 vCPUs (AMD EPYC, Intel Xeon).", "rev-vdW-DF2 single point on a slab in our DFT code, with a search for lower electronic states, 4 runs (108 to 113 atoms): 34 to 368 s each on 16 vCPUs (AMD EPYC, Intel Xeon).", "a search for a fragment's poses with the learned potential PET-MAD (101 atoms): 666 s on 16 vCPUs (AMD EPYC).", "a search for a step's saddles with the learned potential PET-MAD, 2 runs (101 to 113 atoms): 1,264 to 1,610 s each on 16 vCPUs (AMD EPYC).", "a search for a fragment's poses among spectators with the learned potential PET-MAD (113 atoms): 303 s on 16 vCPUs (AMD EPYC).", "rev-vdW-DF2 search for a saddle and its ends in our DFT code, with the learned potential PET-MAD choosing the steps (113 atoms): 1,920 s on 16 vCPUs (Intel Xeon).", "r²SCAN+rVV10 single point on a slab in our DFT code, with a search for lower electronic states, 2 runs (108 to 113 atoms): 236 to 386 s each on 16 vCPUs (Intel Xeon).", "optB88-vdW single point on a slab in our DFT code, with a search for lower electronic states, 2 runs (108 to 113 atoms): 28 to 160 s each on 16 vCPUs (AMD EPYC, Intel Xeon).", "RPBE single point on a slab in our DFT code, with a search for lower electronic states, 2 runs (108 to 113 atoms): 28 to 33 s each on 16 vCPUs (AMD EPYC).", "rev-vdW-DF2 force constants of an adsorbate by finite differences in our DFT code (113 atoms): 1,376 s on 16 vCPUs (Intel Xeon)."]}